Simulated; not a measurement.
{"formula": "MoPO4", "space_group": "Cmcm", "property": "effective masses", "method": {"name": "r²SCAN+U without spin–orbit coupling or phonons, as the bare bands' conductivity masses, averaged over each edge's carriers at 300 K", "program": "The DFT code and BoltzTraP2 26.3.1"}, "notes": ["A carrier's mass is the harmonic mean over directions.", "The distance to the next band is the least at one k-point, among the states within 0.1 eV of the edge.", "The masses are averaged over magnetic domains.", "The moments are held in their order, which a real crystal may have lost at 300 K. Another order, even of nearly the same energy, can halve or double a heavy mass.", "These masses can depend strongly on the U, and with the same U two codes differed by a quarter in one of our tests. Real carriers in such a crystal may hop as small polarons, which are left out.", "The remaining notes are on the crystal's structure and ground state.", "The gap in r²SCAN+U may be too narrow, but a U on Mo or W can also open a gap in a crystal that is really a metal.", "r²SCAN+U can choose the wrong magnetic order, or give one to a crystal that really has none."], "caution": "Some of these results are doubtful; see the notes after them.", "structure": {"cell": {"a": 5.301, "b": 8.093, "c": 6.625}, "sites": [["Mo", "4a", 0, 0, 0], ["P", "4c", 0, 0.352, 0.25], ["O", "8f", 0, 0.2538, 0.0567], ["O", "8g", 0.2401, 0.4667, 0.25]], "relaxed_in": "r²SCAN+U (U = 2.7 eV on Mo)", "starting_structure": "a calculated one from the Alexandria database"}, "values": {"electron_mass_mₑ": 1.2, "electron_masses_by_direction_mₑ": {"along c": 1.1, "along b": 1.2, "along a": 1.3}, "electron_density_of_states_mass_mₑ": 1.4, "effective_density_of_conduction_states_at_300_K_per_cm3": 4.1e+19, "distance_to_the_next_conduction_band_of_its_spin_eV": 0.0, "hole_mass_mₑ": 4.6, "hole_masses_by_direction_mₑ": {"along b": 3.8, "along a": 4.9, "along c": 5.3}, "hole_density_of_states_mass_mₑ": 5.3, "effective_density_of_valence_states_at_300_K_per_cm3": 3.1e+20, "distance_to_the_next_valence_band_of_its_spin_eV": 0.0}, "ground_state": {"method": "r²SCAN+U", "program": "dft", "energy_above_hull_meV_per_atom": 0, "magnetic_order": "antiferromagnetic"}, "notes_on_the_results": {"notes": ["HSE06 puts a band edge in another valley, so the masses may differ from these.", "The magnetic cell is twice as large as the crystal's primitive cell. That folds the bands, so the next band can be the same one, brought from another wavevector.", "The remaining notes are on the crystal's structure and ground state.", "Learned potentials relaxed some other structures of this formula and put them higher, and DFT didn't calculate them, so one may still be lower.", "The lowest calculated mixture of competing phases rests on the fitted energy of Mo, with which that metal's compounds are usually off by 0.1 eV for each of its atoms, and seldom by over 0.3. Alloys and other metal-rich compounds of Mo are left out in r²SCAN+U, and one of them might lower the mixture.", "A U works against bonds between atoms of Mo or W, and favours moments in their place. In this crystal, atoms of Mo or W have moments, and their polyhedra share edges or faces. Not all such neighbours really bond. But if these do, their moments, their couplings and the gap may be false, and a form with shorter bonds may be more stable. An oxide may also seem much more stable than it is: of 36 with such moments, the U lowered the energy above the hull in 28, and by over 100 meV per atom in 11."], "on_the_method": {"known_error": "We have no test on magnets or on bands as narrow as its holes', whose masses depend strongly on the functional and the U, and whose real carriers often hop as small polarons."}}, "run_times": {"this_property": ["r²SCAN+U single point with band energies, 5 runs (24 atoms, 144 k-points, spin-polarised): from 27 s (bands at 63 k-points) to 69 s (bands at 320 k-points) on 16 vCPUs (AMD EPYC), summing to 4.3 min.", "BoltzTraP2, band interpolation and Boltzmann transport (24 atoms, 18 bands, 570 irreducible k-points): 10 s on 4 vCPUs (AMD EPYC).", "Together these used 69 vCPU-minutes."]}}